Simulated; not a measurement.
{"formula": "CrB2", "space_group": "P6/mmm", "property": "the elastic constants, and the bulk, shear and Young's moduli, in a hybrid", "method": {"name": "small strains in a hybrid, starting from the crystal as relaxed in B3LYP", "program": "dft", "run_in": "B3LYP", "by_quantity": ["bulk modulus: B3LYP, Hill's mean"], "in_general": "The crystal is strained slightly along each independent direction, in the hybrid that relaxed it and its own magnetic order. Each cell's atoms are relaxed on a coarse k-mesh, and r²SCAN's change of stress on a fine one corrects for that, except in a magnetic or correlated insulator, or where a strain nearly closes r²SCAN's gap. The moduli are Hill's means at 0 K. The DFT code relaxes the crystal and each strained cell's atoms, and gives the stresses. Our own scripts combine them and fit the constants."}, "caution": "Some of these results are doubtful; see the notes after them.", "values": {"bulk_modulus_in_GPa": 224, "shear_modulus_in_GPa": 190, "Young's_modulus_in_GPa": 444}, "structure": {"cell": {"a": 2.989, "c": 3.146}, "sites": [["Cr", "1a", 0, 0, 0], ["B", "2d", "1/3", "2/3", 0.5]], "relaxed_in": "B3LYP", "starting_structure": "a measured one from the Crystallography Open Database"}, "notes_on_the_results": {"notes": ["The DFT code strained the relaxed crystal in B3LYP. Its largest moment is 2.32 μB. Its stresses are corrected for a coarse k-mesh by runs of r²SCAN. r²SCAN has next to no gap there, so that correction is rough. With unscreened exchange a metal's shear constants may be further off. HSE06 is poor for d metals. In a magnetic alloy or element, B3LYP has several states of the d orbitals, and one of lower symmetry may lie below this one. In our tests in HSE06 one did in four of eight such metals, by 0.04 to 0.21 eV per atom.", "Elastic constants in GPa (atoms relaxed under strains of about 2%, x along a and y in the plane of a and b): C₁₁ = 615, C₁₂ = 104, C₁₃ = 65.4, C₃₃ = 376, C₄₄ = 139.", "A polycrystal, by Hill's mean: bulk modulus 224 GPa, shear modulus 190 GPa, Young's modulus 444 GPa, Poisson's ratio 0.17.", "With 1,584 k-points on the coarse mesh in place of 1,210, the bulk and shear moduli are 226 and 190 GPa, and single strains' stiffnesses move by up to 2%.", "Held at the hybrid's lattice and not its own, and with its atoms relaxed, r²SCAN gives a bulk modulus of 212 GPa and a shear modulus of 179 GPa."], "on_the_method": {"caveats": ["The DFT code strained the relaxed crystal in B3LYP. Its largest moment is 2.32 μB. Its stresses are corrected for a coarse k-mesh by runs of r²SCAN.", "With 1,584 k-points on the coarse mesh in place of 1,210, the bulk and shear moduli are 226 and 190 GPa, and single strains' stiffnesses move by up to 2%.", "r²SCAN has next to no gap there, so that correction is rough. With unscreened exchange a metal's shear constants may be further off. HSE06 is poor for d metals. In a magnetic alloy or element, B3LYP has several states of the d orbitals, and one of lower symmetry may lie below this one. In our tests in HSE06 one did in four of eight such metals, by 0.04 to 0.21 eV per atom."]}}, "run_times": {"this_calculation": ["r²SCAN relaxation in a fixed cell for the elastic constants, 5 runs (3 atoms, 14,375 k-points, spin-polarised): from 7 s (1 step) to 83 s (3 steps) on 16 vCPUs, summing to 2.6 min.", "B3LYP relaxation in a fixed cell for the elastic constants, 5 runs (3 atoms, 1,210 k-points, spin-polarised): from 41 s (1 step) to 6.0 min (3 steps) on 16 vCPUs, summing to 13 min.", "r²SCAN single point for the elastic constants, 12 runs (3 atoms, spin-polarised): from 2 s (1,210 k-points) to 12 s (14,375 k-points) on 4 vCPUs (AMD EPYC), summing to 73 s.", "r²SCAN single point for the elastic constants, 2 runs (3 atoms, 14,375 k-points, spin-polarised): 28 to 36 s each on 16 vCPUs (AMD EPYC).", "B3LYP single point for the elastic constants, 4 runs (3 atoms, 1,584 k-points, spin-polarised): 42 s to 3.0 min each on 16 vCPUs, summing to 8.2 min.", "Together these used 6.7 vCPU-hours."]}}